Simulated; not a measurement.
{"material": "amorphous Zr₅₀Nb₃₅Ti₁₅ oxide", "nominal_atomic_percent": {"Nb": 11.02, "O": 68.5, "Ti": 4.72, "Zr": 15.75}, "how_its_cells_were_made": "The learned potential PET-MAD-S 1.6 cooled 6 melts of about 100 atoms (starting temperature 3600 to 4100 K) at 79 to 90 K/ps, with its pressure corrected to DFT's, to 45% of their starting temperature, and then to 300 K in a few ps. VASP, in r²SCAN+rVV10 without spin, then relaxed each glass's atoms and volume at 0 K. Springs kept the hot anions from pairing. So fast a quench leaves more disorder than a real glass has, and the composition may really crystallise or unmix.", "cell": "Number 1 of 6. One cell's values scatter about the glass's.", "atoms_in_the_cell": {"Nb": 10, "O": 67, "Ti": 5, "Zr": 16}, "structure": {"method": "A learned potential's quench, last relaxed in r²SCAN+rVV10 by our DFT code.", "cubic_cell_side_angstrom": 10.729, "positions_angstrom": {"Nb": [[1.43, 8.61, 3.95], [1.31, 5.37, 0.71], [4.58, 5.9, 2.53], [9.07, 4.61, 3.05], [5.16, 0.71, 3.89], [8.22, 5.65, 6.61], [8.57, 6.98, 9.94], [3.13, 7.48, 9.83], [6.55, 3.06, 8.22], [3.58, 1.45, 6.98]], "O": [[2.99, 1.3, 10.37], [9.16, 10.2, 1.43], [0.99, 3.42, 5.49], [2.82, 5.03, 2.07], [5.45, 9.63, 3.54], [8.67, 7.05, 5.49], [5.32, 7.13, 3.69], [7.22, 8.22, 9.66], [5.74, 8.89, 5.97], [10.43, 5.34, 10.44], [8.97, 6.67, 8.08], [7.45, 1.25, 1.43], [4.56, 3.07, 0.57], [8.17, 9.37, 7.15], [0.19, 0.16, 8.63], [1.99, 2.46, 3.4], [9.53, 7.8, 0.53], [6.49, 6.34, 6.91], [2.67, 8.87, 5.69], [6.71, 4.0, 6.18], [3.11, 8.45, 3.11], [4.02, 4.83, 4.26], [8.68, 9.4, 4.14], [8.8, 3.56, 1.38], [2.86, 5.5, 9.94], [9.57, 1.99, 6.26], [0.29, 4.79, 2.52], [4.98, 2.33, 2.87], [6.86, 1.08, 4.47], [7.41, 3.54, 3.39], [2.99, 10.6, 8.17], [2.74, 4.96, 7.03], [1.69, 6.43, 4.54], [9.04, 4.52, 5.04], [4.02, 6.87, 6.03], [1.63, 7.15, 0.55], [7.78, 5.44, 10.44], [1.94, 7.99, 8.35], [9.71, 1.93, 10.41], [1.81, 3.47, 0.12], [0.37, 8.23, 5.94], [4.24, 0.41, 5.49], [4.34, 7.15, 1.03], [8.47, 6.26, 2.72], [0.96, 10.41, 3.93], [4.64, 7.38, 8.82], [5.97, 5.02, 1.83], [1.83, 0.95, 6.28], [2.34, 2.63, 8.21], [0.31, 5.58, 7.05], [3.76, 0.21, 2.3], [8.09, 0.06, 9.53], [3.47, 9.25, 10.57], [0.92, 1.23, 1.17], [10.27, 10.45, 6.2], [6.91, 8.82, 1.53], [0.01, 3.27, 8.66], [5.1, 4.36, 8.34], [8.24, 4.11, 8.08], [4.23, 2.95, 6.18], [0.04, 7.97, 2.97], [9.67, 2.14, 3.59], [7.25, 1.62, 7.21], [4.81, 1.83, 8.6], [7.04, 2.92, 10.0], [5.53, 10.61, 0.34], [5.46, 10.04, 8.44]], "Ti": [[9.24, 8.82, 5.69], [4.31, 0.01, 9.62], [7.44, 10.36, 0.41], [4.45, 8.38, 4.94], [1.05, 3.99, 7.25]], "Zr": [[4.75, 9.09, 1.65], [8.96, 0.43, 7.74], [1.92, 6.81, 6.52], [3.61, 3.52, 9.63], [9.12, 3.84, 9.95], [6.46, 3.04, 1.52], [0.39, 1.45, 4.89], [1.34, 9.84, 7.19], [4.76, 5.02, 6.28], [9.66, 1.4, 1.66], [7.95, 2.6, 5.21], [0.96, 1.7, 9.8], [2.98, 1.92, 1.69], [6.25, 8.37, 7.84], [8.8, 8.36, 2.37], [1.98, 4.47, 3.93]]}}, "density": {"method": "The volume that VASP's r²SCAN+rVV10 gave after the learned potential's quench.", "known_error": "It was 4% from the measured density (root mean square) in 45 oxide glasses and dense films.", "g_per_cm3": 4.97}, "thermal_conductivity": {"method": "Calculated by the harmonic theory of Allen and Feldman, in r²SCAN+rVV10 without spin, by our plane-wave PAW DFT code. That relaxed the cell's atoms again at its volume, to 0.003 eV/Å, and found its force constants by perturbation theory, at 500 eV and Γ. They were interpolated to 4×4×4 wavevectors, with the long-ranged forces of the Born charges. A mode's diffusivity sums its couplings to the others by the heat flux, and we gave that sum's delta function a Gaussian's standard deviation of 1.2 meV, which is four spacings of the lower half of the modes. The modes have Bose–Einstein statistics, and the structure is frozen at every temperature. Anharmonicity, the long free paths of sound waves, any electrons' heat and a film's interfaces are left out.", "known_error": "It usually reads low, and it failed its check on films. For about 55 bulk oxide glasses at room temperature, it gave a median 0.8 of the measured value, and 0.65 to 1.1 for eight in ten. About a quarter of those were measured as diffusivities, which we multiplied by our own heat capacities. For 19 oxide and nitride films the median was 0.8 too, but that range was 0.5 to 1.6, and it predicted the changes between one laboratory's films no better than assuming none. In–Zn and In–Ga–Zn oxides read 0.45 to 0.75, and no oxide of Hf or Zr could be checked. Other temperatures are nearly unchecked, and the cold values can be much lower still, as Si₃N₄'s was at 100 K.", "at_300_k_w_per_m_k": 0.961, "along_x_y_and_z_at_300_k_w_per_m_k": [0.932, 0.978, 0.975], "by_temperature_w_per_m_k": {"100 K": 0.45, "150 K": 0.644, "200 K": 0.785, "250 K": 0.888, "300 K": 0.961, "400 K": 1.06, "500 K": 1.11, "600 K": 1.14}}, "dielectric_response": {"method": "Perturbation theory in r²SCAN+rVV10 by our DFT code, on a shifted 2×2×2 mesh, with the ions' part from the harmonic modes at Γ. One soft mode can dominate that part in a cell.", "known_error": "These weren't themselves checked against measurements. In 356 oxide cells both constants were a median 2% above those of a method in VASP, whose static constant erred by about 25% against measured oxides. That one was 1.6 to 1.8 times too high for five of nine films with much La or Zr, and only 0.4 to 0.6 of the four highest measured constants, those of Nb₂O₅, SrTa₂O₆, LaLuO₃ and a bismuth borate.", "electronic_dielectric_constant": 4.86, "static_dielectric_constant": 23.9, "mean_born_charges_e": {"Nb": 5.87, "O": -2.57, "Ti": 5.07, "Zr": 5.52}}, "run_times": ["r²SCAN+rVV10 relaxation, perturbation theory with a field and Allen–Feldman sums in our DFT code (98 atoms): 543 s on 16 vCPUs (AMD EPYC)."]}